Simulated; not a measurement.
{"formula": "RbLaPtO3", "space_group": "C2/m", "property": "electric field gradients and quadrupole couplings", "method": {"name": "r²SCAN", "program": "dft", "known_error": "In our tests on 74 crystals, 83 quadrupole couplings of various elements lay typically 10% from the measured ones, and within 25% four times in five, though small ones can be far off."}, "notes": ["The gradients are for atoms at rest. Vzz is the tensor's principal value of largest size. A coupling is the size of eQVzz/h, for the isotope's tabulated quadrupole moment Q (Stone, IAEA, INDC(NDS)-0833, 2021). A site's number counts its element's sites in the structure's order.", "Spin–orbit coupling is left out, which can move the gradients at and beside Pt. In our tests it moved some heavy elements' by next to nothing, and Bi's in Bi₂Se₃ by over half."], "caution": "The crystal's structure or ground state is in some doubt; see the notes after the results.", "structure": {"cell": {"a": 13.525, "b": 3.992, "c": 7.918, "beta": 105.54}, "sites": [["Rb", "4i", 0.1388, 0, 0.0611], ["La", "4i", 0.1507, 0, 0.5806], ["Pt", "4i", 0.4918, 0, 0.7144], ["O", "4i", 0.0073, 0, 0.3171], ["O", "4i", 0.3327, 0, 0.6307], ["O", "4i", 0.3512, 0, 0.2277]], "relaxed_in": "r²SCAN", "starting_structure": "a calculated one from the Alexandria database"}, "values": {"sites": {"Rb": {"Vzz_1e21_V_per_m2": -3.81, "asymmetry": 0.04, "isotope": "87Rb", "quadrupole_coupling_size_MHz": 12.3, "highest_NQR_line_MHz": 6.15}, "La": {"Vzz_1e21_V_per_m2": -6.76, "asymmetry": 0.75, "Vzz_axis": "along a (towards a neighbouring O)", "isotope": "139La", "quadrupole_coupling_size_MHz": 33.7, "highest_NQR_line_MHz": 6.78}, "Pt": {"Vzz_1e21_V_per_m2": null}, "O1": {"Vzz_1e21_V_per_m2": 15.1, "asymmetry": 0.29, "isotope": "17O", "quadrupole_coupling_size_MHz": 9.35, "highest_NQR_line_MHz": 2.76}, "O2": {"Vzz_1e21_V_per_m2": 8.23, "asymmetry": 0.05, "isotope": "17O", "quadrupole_coupling_size_MHz": 5.09, "highest_NQR_line_MHz": 1.53}, "O3": {"Vzz_1e21_V_per_m2": 10.7, "asymmetry": 0.11, "isotope": "17O", "quadrupole_coupling_size_MHz": 6.61, "highest_NQR_line_MHz": 1.98}}}, "ground_state": {"method": "r²SCAN", "program": "dft", "energy_above_hull_meV_per_atom": 28, "magnetic_order": "none"}, "notes_on_the_results": {"notes": ["In 10²¹ V/m², Vzz comes out as −10.1 (asymmetry 0.36) at Pt. That isn't given as a value, since it's what is left of large parts that cancel, on which our codes have disagreed.", "The remaining notes are on the crystal's structure and ground state.", "In our tests on compounds of Rh, Ir, Pd, Pt or Au with oxygen or a halogen, so narrow a gap in r²SCAN was typically 45 to 65% narrower than HSE06's, which may itself be too wide."]}, "run_times": {"this_property": ["r²SCAN single point with electric field gradients (12 atoms, 200 k-points): 30 s on 4 vCPUs (Intel Xeon)."]}}